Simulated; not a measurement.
{"formula": "C26H30Cl2F2N4O2Pd", "space_group": "P-1", "property": "Bader charges", "method": {"name": "r²SCAN+rVV10, with Bader's analysis of the density", "program": "our DFT code", "known_error": "In our tests on over 100 crystals, our DFT code's and VASP's mean charges of an element differed by 0.01 e in the median, and by about 0.3 e at most, in perchlorates, where our DFT code's match a calculation with all the electrons."}, "notes": ["Sites are numbered by element in the order of the structure's list, and are given only where an element's atoms differ by 0.05 e or more.", "A Bader charge is not an oxidation state: in a salt it's usually smaller, and in an alloy it also counts how the atoms share the space.", "Our own script averages the atoms' charges, and gives any maximum of the density on a bond between two like atoms of a non-metal or metalloid to those atoms.", "The remaining notes are on the crystal's structure and ground state.", "In a crystal of molecules, the gap in r²SCAN+rVV10 was typically 35 to 45% narrower than by G₀W₀ in our tests."], "structure": {"cell": {"a": 7.058, "b": 9.301, "c": 10.74, "alpha": 107.43, "beta": 103.42, "gamma": 102.59}, "sites": [["N", "2i", 0.2221, 0.201, 0.1375], ["N", "2i", 0.2627, 0.1148, 0.32], ["H", "2i", 0.0469, 0.3929, 0.6442], ["H", "2i", 0.0354, 0.4002, 0.0569], ["H", "2i", 0.1119, 0.8174, 0.2825], ["H", "2i", 0.2005, 0.5049, 0.2288], ["H", "2i", 0.1661, 0.2271, 0.8825], ["H", "2i", 0.2374, 0.9135, 0.7792], ["H", "2i", 0.1574, 0.0114, 0.2521], ["H", "2i", 0.2621, 0.5553, 0.0938], ["H", "2i", 0.3894, 0.1323, 0.7055], ["H", "2i", 0.3645, 0.6484, 0.8263], ["H", "2i", 0.4034, 0.375, 0.9329], ["H", "2i", 0.377, 0.6383, 0.5975], ["H", "2i", 0.399, 0.1874, 0.9424], ["H", "2i", 0.4098, 0.4623, 0.7643], ["H", "2i", 0.4428, 0.4648, 0.3965], ["Pd", "1a", 0, 0, 0], ["C", "2i", 0.0459, 0.7234, 0.4306], ["C", "2i", 0.0821, 0.7544, 0.5698], ["C", "2i", 0.1336, 0.8441, 0.3914], ["C", "2i", 0.1947, 0.4565, 0.1214], ["C", "2i", 0.2082, 0.8978, 0.6714], ["C", "2i", 0.252, 0.9935, 0.4902], ["C", "2i", 0.292, 0.0174, 0.6299], ["C", "2i", 0.3188, 0.2234, 0.263], ["C", "2i", 0.3158, 0.3384, 0.1021], ["C", "2i", 0.3212, 0.2776, 0.9558], ["C", "2i", 0.3359, 0.1331, 0.457], ["C", "2i", 0.47, 0.5893, 0.7893], ["C", "2i", 0.4929, 0.374, 0.3339], ["O", "2i", 0.4546, 0.2576, 0.5448], ["Cl", "2i", 0.2411, 0.869, 0.0263], ["F", "2i", -0.0076, 0.6392, 0.6086]], "relaxed_in": "r²SCAN+rVV10", "starting_structure": "a measured one from the Crystallography Open Database"}, "values": {"mean_charges_e": {"N": -1.26, "H": 0.08, "Pd": 0.71, "C": 0.27, "O": -1.21, "Cl": -0.56, "F": -0.69}, "charges_of_unlike_sites_e": {"N1": -1.18, "N2": -1.33, "H1": 0.1, "H2": 0.05, "H3": 0.06, "H4": 0.02, "H5": -0.01, "H6": 0.12, "H7": 0.45, "H8": 0.01, "H9": 0.1, "H10": 0.03, "H11": 0.01, "H12": 0.06, "H13": 0.05, "H14": 0.03, "H15": 0.09, "C1": 0.03, "C2": 0.46, "C3": -0.02, "C4": -0.04, "C5": 0.0, "C6": -0.02, "C7": -0.02, "C8": 1.21, "C9": 0.35, "C10": -0.02, "C11": 1.5, "C12": 0.0, "C13": 0.02}, "mean_basin_volumes_Å3": {"N": 12.0, "H": 6.2, "Pd": 17.9, "C": 8.9, "O": 17.3, "Cl": 32.3, "F": 16.0}}, "ground_state": {"method": "r²SCAN+rVV10", "program": "our DFT code", "energy_above_hull_meV_per_atom": 197, "magnetic_order": "none"}, "notes_on_the_results": {"notes": ["The remaining notes are on the crystal's structure and ground state.", "Its volume ends 5% smaller than in the measured structure from which it began. The calculation leaves out thermal and zero-point expansion."]}, "run_times": {"this_property": ["Our DFT code, r²SCAN+rVV10 single point with Bader charges (67 atoms, 80 k-points): 37 s on 16 vCPUs (AMD EPYC)."]}}